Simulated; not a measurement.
{"formula": "SrMgVF6", "space_group": "P-31c", "property": "lattice thermal conductivity", "of": {"temperature_K": 600}, "method": {"name": "the phonons' Boltzmann equation with three-phonon, four-phonon and isotope scattering but none by spins, and wave-like tunnelling between branches, on forces from r²SCAN+U", "program": "The DFT code, phono3py 4.13 and FourPhonon 1.3, with our own scripts for the force constants", "known_error": "In our test of r²SCAN near 300 K on 7 crystals with such strongly damped phonons, it was typically a factor of 1.4 from the measured value, and mostly too low. None of those was a metal or a magnet, or held hydrogen."}, "notes": ["The crystal is taken as perfectly ordered, and any mixing of its elements on one kind of site, as in a solid solution, would usually lower the conductivity, and greatly if their masses differ widely.", "The conductivity is a mean over directions, for the perfect lattice as it is at 0 K, whether or not that survives to this temperature.", "The force constants were fitted to the forces in 78 randomly displaced supercells, with Born charges found by perturbation theory with PBEsol+U, on the crystal as relaxed in that, with a U of 2.4 eV on V.", "The forces are those of the ferromagnetic state that was calculated, at 0 K. Heat that the spins carry is left out, and so is their scattering of phonons. That scattering would lower the lattice's part, above all where the spins are disordered. In our test at 300 K, MnF₂, MnO and MnTe, and NiO and Fe₂O₃ with a U, came out at 0.7 to 1.4 times their measured conductivities, but Cr₂O₃ at 3.4 times.", "The strongest bonds set the cubic forces' share, which says little of a loosely held atom.", "The carriers' medians are weighted by the heat that each mode carries, and that of the free path needn't be the product of the other two. These medians follow whichever modes still carry the heat, so more scattering can raise them.", "Branches are counted from the lowest at each wavevector.", "The phonons' mesh has 405 wavevectors, and a listed mode's share of the heat is that of all its equivalent wavevectors together. The modes nearest Γ also stand for the longer waves that the mesh misses, so their shares, and those of the lowest frequencies, depend on the mesh. The four-phonon rates are sampled at random, so the lifetime and share of a mode that is scattered mostly that way can be far off.", "Tunnelling between branches is in the conductivity, and is left out of the shares of the heat and of the medians.", "The heat capacity and the diffusivity too are the vibrations' alone.", "Wavevectors q are in the reciprocal axes of the conventional cell.", "The remaining notes are on the crystal's structure and ground state.", "In our tests on five chlorides and bromides, the gap in r²SCAN with a U was up to 1.5 eV too narrow. We have tested no fluoride, whose gap may be several eV too narrow.", "r²SCAN+U can choose the wrong magnetic order, or give one to a crystal that really has none."], "caution": "Some of these results are doubtful; see the notes after them.", "structure": {"cell": {"a": 5.352, "c": 10.333}, "sites": [["Sr", "2b", 0, 0, 0], ["Mg", "2c", "1/3", "2/3", 0.25], ["V", "2d", "2/3", "1/3", 0.25], ["F", "12i", 0.0136, 0.3672, 0.144]], "relaxed_in": "r²SCAN+U (U = 1 eV on V)", "starting_structure": "a calculated one from the Alexandria database"}, "values": {"conductivity_W_per_m_K": 2.1, "conductivity_by_axis_W_per_m_K": {"a": 2.3, "b": 2.3, "c": 1.9}, "isotopically_pure_conductivity_W_per_m_K": 2.1, "conductivity_in_100_nm_grains_W_per_m_K": 1.9, "conductivity_by_axis_within_one_100_nm_grain_W_per_m_K": {"a": 2.0, "b": 2.0, "c": 1.6}, "frequency_below_which_heat_is_carried_in_100_nm_grains_cm-1": {"50%": 58, "90%": 166}, "percent_of_heat_by_the_lowest_three_branches_in_100_nm_grains": 61, "lattice_thermal_diffusivity_mm2_per_s": 0.77, "isochoric_heat_capacity_MJ_per_m3_K": 2.79, "heat_carriers": {"median_free_path_nm": 11, "median_speed_km_per_s": 2.7, "median_lifetime_ps": 3.7, "percent_of_heat_capacity_that_carries_half_the_heat": 0.79}, "frequency_below_which_heat_is_carried_cm-1": {"50%": 56, "90%": 146}, "percent_of_heat_by_frequency_cm-1": {"0 to 25": 11, "25 to 50": 32, "50 to 75": 26, "75 to 100": 13, "100 to 125": 5, "125 to 150": 3, "150 to 175": 3, "175 to 200": 2, "200 to 225": 1, "over 225": 4}, "percent_of_heat_by_branch": {"1": 22, "2": 23, "3": 22, "4": 8, "5": 5, "6": 2, "7 to 54": 18}, "modes_that_carry_the_most_heat": [{"branch": 3, "at": "q = (1/9, 0, 0)", "equivalent_wavevectors": 6, "frequency_cm-1": 45, "speed_km_per_s": 5.5, "lifetime_ps": 8.6, "percent_of_heat": 7.2}, {"branch": 1, "at": "q = (1/9, 0, 1/5)", "equivalent_wavevectors": 12, "frequency_cm-1": 25, "speed_km_per_s": 2.7, "lifetime_ps": 19, "percent_of_heat": 6.2}, {"branch": 3, "at": "q = (1/9, 0, 1/5)", "equivalent_wavevectors": 12, "frequency_cm-1": 57, "speed_km_per_s": 5.1, "lifetime_ps": 4.1, "percent_of_heat": 4.8}, {"branch": 2, "at": "q = (1/9, 0, 1/5)", "equivalent_wavevectors": 12, "frequency_cm-1": 30, "speed_km_per_s": 3.4, "lifetime_ps": 9.2, "percent_of_heat": 4.8}, {"branch": 2, "at": "q = (1/9, 0, 0)", "equivalent_wavevectors": 6, "frequency_cm-1": 28, "speed_km_per_s": 3.4, "lifetime_ps": 12, "percent_of_heat": 3.9}, {"branch": 1, "at": "q = (1/9, 0, 0)", "equivalent_wavevectors": 6, "frequency_cm-1": 19, "speed_km_per_s": 2.2, "lifetime_ps": 17, "percent_of_heat": 2.3}, {"branch": 3, "at": "q = (0, 0, 1/5)", "equivalent_wavevectors": 2, "frequency_cm-1": 31, "speed_km_per_s": 4.6, "lifetime_ps": 13, "percent_of_heat": 2.3}, {"branch": 2, "at": "q = (2/9, 0, 1/5)", "equivalent_wavevectors": 12, "frequency_cm-1": 52, "speed_km_per_s": 3.5, "lifetime_ps": 4.5, "percent_of_heat": 2.0}], "heat_capacity_weighted_anharmonic_linewidth_percent_of_frequency": 5.8, "cubic_forces_at_classical_thermal_displacements_percent_of_harmonic": 30, "four_phonon_percent_of_heat_carrying_phonons_scattering": 17, "tunnelling_percent_of_conductivity": 25}, "ground_state": {"method": "r²SCAN+U", "program": "dft", "energy_above_hull_meV_per_atom": 29, "magnetic_order": "ferromagnetic", "kind_of_order_is_decided_in_this_method": false}, "notes_on_the_results": {"notes": ["The conductivity would be 16% higher without four-phonon scattering, and unchanged in the relaxation-time approximation.", "Our own correction for the longest sound waves, which phono3py's mesh samples poorly, gives 11% of the conductivity.", "The grains' walls are taken to scatter every phonon. The conductivity in grains includes 0.53 W/(m K) of tunnelling, which was calculated again with the walls' scattering added to the modes' widths. The values by axis within one grain include tunnelling.", "Tunnelling isn't calculated again for the mean values without four-phonon scattering and with one isotope of each element, but is held at 0.53 W/(m K).", "By the fitted force constants, the lowest optical mode at Γ is 90 cm⁻¹, moving the atoms mostly perpendicular to c, with 61% of its kinetic energy on F, 28% on V and 11% on Mg; and the lowest mode of the waves that double the cell, at M, is 39 cm⁻¹, moving the atoms mostly perpendicular to c, with 47% of its kinetic energy on Sr, 35% on F and 13% on V. Under 40 cm⁻¹ the fit can be off by tens of cm⁻¹, and can hide a weak instability. A mode can be low because its atoms are heavy, so these shares needn't show which atom is held most loosely.", "At 600 K its phonons are strongly damped. Heat then also shifts their frequencies, which is left out, and can change the value by a third or more.", "A separate calculation of its harmonic spectrum, by frozen waves, found no imaginary mode at its own wavevectors.", "The remaining notes are on the crystal's structure and ground state.", "The magnetic order is undecided, since the lowest states are too close to rank with confidence.", "The gap depends on the order: in r²SCAN+U and on the same k-points, another state, with opposed spins and no net moment, has a gap that is 0.12 eV wider."]}, "run_times": {"this_property": ["Drawing of randomly displaced supercells: 1 s on 4 vCPUs (Intel Xeon).", "r²SCAN+U single point, 82 runs (spin-polarised): from 13 s (54 atoms, 6 k-points) to 45 s (90 atoms, 2×2×2 k-mesh) on 16 vCPUs, summing to 35 min.", "PBEsol+U single point, 2 runs (18 atoms, spin-polarised): 11 s (48 k-points) and 25 s (196 k-points) on 4 vCPUs (AMD EPYC).", "PBEsol+U relaxation (18 atoms, 48 k-points, spin-polarised, 5 steps): 20 s on 4 vCPUs (AMD EPYC).", "PBEsol+U single point with band energies (18 atoms, 196 k-points, bands at 36 k-points, spin-polarised): 12 s on 16 vCPUs (AMD EPYC).", "PBEsol+U single point with band energies (18 atoms, 196 k-points, bands at 3 k-points, spin-polarised): 29 s on 4 vCPUs (AMD EPYC).", "PBEsol+U DFPT permittivity and Born charges with their ground state (18 atoms, 75 k-points, further k-points of its own for the field's response, spin-polarised): 43 s on 16 vCPUs (Intel Xeon).", "phono3py and FourPhonon, phonon Boltzmann transport with three-phonon scattering and randomly sampled four-phonon processes, after a fit of force constants to given forces (18 atoms, 405 three-phonon q-points): 4.0 min on 16 vCPUs (AMD EPYC).", "Together these used 11 vCPU-hours."]}}